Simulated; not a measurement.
{"formula": "LiAl3", "space_group": "Pm-3m", "property": "the elastic constants, and the bulk, shear and Young's moduli", "method": {"name": "small strains, starting from the crystal as relaxed in PBE", "program": "our DFT code", "run_in": "PBE", "as_run": ["Our DFT code strained the relaxed crystal, in PBE."], "in_general": "The cell is strained slightly along each independent direction, its atoms are relaxed, and the elastic constants are read from the stresses, in the ground state's own method and magnetic order. The moduli are Hill's means for a dense polycrystal at 0 K. They say how a perfect crystal gives at first, and nothing of when it yields or breaks. Our DFT code, VASP or ABINIT gives the forces and stresses, and our own scripts fit the constants to them. Outside our DFT code they also relax the atoms, and they correct VASP's stress for its cutoff."}, "notes": ["Our DFT code strained the relaxed crystal, in PBE."], "values": {"bulk_modulus_in_GPa": 64, "shear_modulus_in_GPa": 43, "Young's_modulus_in_GPa": 106}, "structure": {"cell": {"a": 4.026}, "sites": [["Li", "1a", 0, 0, 0], ["Al", "3c", 0, 0.5, 0.5]], "relaxed_in": "PBE", "starting_structure": "a calculated one from the Materials Project"}, "notes_on_the_results": {"notes": ["Elastic constants in GPa (atoms relaxed under strains of about 2%): C₁₁ = 131, C₁₂ = 30.9, C₄₄ = 38.9.", "A polycrystal, by Hill's mean: bulk modulus 64.3 GPa, shear modulus 43.1 GPa, Young's modulus 106 GPa, Poisson's ratio 0.23."]}, "run_times": {"this_calculation": ["Our DFT code, PBE relaxation in a fixed cell for the elastic constants, 2 runs (4 atoms, 18×18×18 k-mesh, 1 step): 4 to 5 s each on 16 vCPUs."]}}